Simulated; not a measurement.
{"formula": "Pb3V2O8", "space_group": "P2_1/c", "property": "spin–orbit splittings at the band edges", "method": {"name": "r²SCAN with spin–orbit coupling", "program": "dft", "known_error": "In our tests on 11 semiconductors with no atom heavier than tellurium, r²SCAN's split-off energies were typically 5% under the measured ones (in Carrier and Wei, arXiv:cond-mat/0403409), while its gaps are usually too narrow, and its spin splittings have had only one test against measurement (Sakano et al., arXiv:1205.3005)."}, "notes": ["The bands, and so the gap, were made self-consistent with spin–orbit coupling, with no atom moved.", "The crystal has an inversion, which with time reversal keeps every level twofold, so no band's spins are split.", "Coordinates of k are in the reciprocal axes of the conventional cell.", "The remaining notes are on the crystal's structure and ground state.", "In our tests on thirteen oxides of pentavalent V, the gap in r²SCAN was from 13% narrower than the measured one to 30% wider, and more often wider.", "With spin–orbit coupling a gap in r²SCAN is usually too narrow, so it needn't be nearer the real one than the gap without."], "structure": {"cell": {"a": 7.459, "b": 6.332, "c": 9.411, "beta": 114.83}, "sites": [["Pb", "2a", 0, 0, 0], ["Pb", "4e", 0.3849, 0.0989, 0.7889], ["V", "4e", 0.2038, 0.5195, 0.9027], ["O", "4e", 0.036, 0.044, 0.7245], ["O", "4e", 0.2464, 0.1993, 0.524], ["O", "4e", 0.2772, 0.7381, 0.0176], ["O", "4e", 0.3309, 0.0259, 0.2878]], "relaxed_in": "r²SCAN", "starting_structure": "a calculated one from the Materials Project"}, "values": {"r²SCAN_gap_without_the_coupling_eV": 3.23, "r²SCAN_gap_with_the_coupling_eV": 3.11, "valence_top_at": "zone-boundary point k = (0.5, 0, 0)", "conduction_bottom_at": "near k = (0.23, 0, 0.06)", "valence_spin_splitting_meV": 0, "valence_spin_splitting_coefficient_α_eV_Å": 0, "conduction_spin_splitting_meV": 0, "conduction_spin_splitting_coefficient_α_eV_Å": 0}, "ground_state": {"method": "r²SCAN", "program": "dft", "energy_above_hull_meV_per_atom": 0, "magnetic_order": "none"}, "notes_on_the_results": {"notes": ["Without the coupling, the valence edge at the zone-boundary point k = (0.5, 0, 0) has three levels within 259 meV. With it, the second pair of levels there lies 244 meV lower than the first, and the third 258 meV lower. The closest fit to one threefold level has a split-off energy of under 1 meV. That doesn't count as a value, since unrelated levels can fit so small an energy by chance.", "Without the coupling, the conduction edge isn't a threefold level that lies clear of the other bands, so it gets no split-off energy."]}, "run_times": {"this_property": ["r²SCAN+SOC single point with band energies (26 atoms, 24 k-points, with a search for the band edges over many further k-points): 28 s on 16 vCPUs (AMD EPYC)."]}}